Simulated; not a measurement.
{"formula": "Na3BiPu2Te6", "space_group": "C2/m", "property": "band gap", "method": {"name": "HSE06, without phonons or spin–orbit coupling", "program": "dft", "known_error": "We have no test on such magnets, and in our tests on four magnetic dioxides of actinides HSE06 missed the measured gap by 0.3 eV on average."}, "notes": ["Whether the gap is direct is judged in the zone of the magnetic cell, which is twice as large as the crystal's primitive cell and folds its bands.", "Spin–orbit coupling, which is left out, splits a partly filled f shell, and may change this gap markedly.", "The remaining notes are on the crystal's structure and ground state.", "A partly filled 5f shell has several states in r²SCAN, and a calculation can end in one that is up to 0.1 eV per atom above the lowest, with another gap and another ranking of the magnetic orders.", "r²SCAN+rVV10 can choose the wrong magnetic order, or give one to a crystal that really has none."], "caution": "The crystal's structure or ground state is in some doubt; see the notes after the results.", "values": {"band_gap_eV": 1.95, "gap_type": "direct", "least_direct_gap_eV": 1.95, "band_gap_with_spin_orbit_eV": null}, "structure": {"cell": {"a": 7.786, "b": 13.54, "c": 7.839, "beta": 109.41}, "sites": [["Na", "2a", 0, 0, 0], ["Na", "4g", 0, 0.3361, 0], ["Bi", "2d", 0, 0.5, 0.5], ["Pu", "4h", 0, 0.1669, 0.5], ["Te", "4i", 0.2473, 0, 0.7397], ["Te", "8j", 0.2467, 0.3342, 0.7403]], "relaxed_in": "r²SCAN+rVV10", "starting_structure": "a calculated one from the Alexandria database"}, "ground_state": {"method": "r²SCAN+rVV10", "program": "dft", "energy_above_hull_meV_per_atom": 4, "band_gap_eV": 0.71, "band_gap_with_spin_orbit_eV": 0.62, "magnetic_order": "antiferromagnetic"}, "notes_on_the_results": {"notes": ["HSE06 with spin–orbit coupling isn't set up here for magnets. The change that the coupling makes in r²SCAN+rVV10 would leave a gap of 1.86 eV, but what it does to this partly filled shell there needn't hold in HSE06.", "The remaining notes are on the crystal's structure and ground state.", "The ground state's moments on plutonium are the spins alone, without the orbital moments that spin–orbit coupling brings. The real moments on plutonium, and their order, may be quite different, or they may vanish.", "In its magnetic order, a distortion strains the crystal by up to 0.3% and shifts atoms by up to 0.01 Å, which is averaged out in the structure that is given.", "The ground state's band edges weren't searched for again with spin–orbit coupling, so its gap with that may be too wide."]}, "run_times": {"this_property": ["HSE06 single point with band energies, 2 runs (24 atoms, 12 k-points, bands at 8 k-points, spin-polarised): 34 min to 2.7 h each on 32 vCPUs (Intel Xeon).", "PBEsol+U single point, 2 runs (24 atoms, 4 k-points, spin-polarised): 36 s to 9.8 min each on 4 vCPUs (Intel Xeon).", "PBEsol+U search for the lowest filling of the orbitals (24 atoms, 4 k-points, spin-polarised, light settings): 16 min on 4 vCPUs (Intel Xeon).", "Together these used 108 vCPU-hours."]}}